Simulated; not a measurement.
{"formula": "Rb8Fe2O7", "space_group": "P2_1/c", "property": "infrared spectrum", "method": {"name": "r²SCAN+U (U = 2.5 eV on Fe), from the harmonic vibrations at Γ and the Born charges, with those charges from Berry phases, and with the electronic permittivity in HSE06", "program": "dft", "known_error": "In our tests of r²SCAN on 200 measured infrared and Raman lines of 41 crystals, half of the frequencies were within 1.6% and nine in ten within 7%, soft ones worst, but no intensity was compared with a measurement; none of those tests was on a magnet."}, "notes": ["In our tests HSE06's electronic permittivity was 5% below the measured one in MnO, and 7 to 25% below PBEsol+U's in four oxides.", "By symmetry, the optical modes are 24Ag + 24Bg, seen in Raman spectra alone; and 26Au + 25Bu, seen in infrared spectra alone.", "Only a few kinds of bond are examined in naming a mode's motion, so it may also stretch others.", "The magnetic order has less symmetry than the atoms, and the modes are averaged over its domains, so any splitting that it causes is left out.", "The lines are at their harmonic, transverse frequencies. Stability away from Γ wasn't calculated. Intensities are areas, averaged over directions and for a mole of the formula as it's written. A relative one has the largest as 100, and is null where symmetry forbids the line. Brackets give the direction of the field that is absorbed. Only the main shares of the kinetic energy are given.", "The remaining notes are on the crystal's structure and ground state.", "In our tests on oxides, the gap in r²SCAN with a U missed measured ones by 0.5 eV on average, and was about as often too wide as too narrow.", "r²SCAN+U can choose the wrong magnetic order, or give one to a crystal that really has none."], "caution": "Some of these results are doubtful; see the notes after them.", "values": {"infrared_active_lines": 51, "strongest_line_cm-1": 526, "its_intensity_km_per_mol": 1421, "total_intensity_km_per_mol": 6789, "highest_polar_longitudinal_frequency_cm-1": 643, "lines": [{"frequency_cm-1": 27, "symmetry": "Au (∥ b)", "relative_intensity": 0, "raman_active": false, "kinetic_energy": "Rb 75%"}, {"frequency_cm-1": 35, "symmetry": "Au (∥ b)", "relative_intensity": 0, "raman_active": false, "kinetic_energy": "Rb 78%"}, {"frequency_cm-1": 37, "symmetry": "Ag", "relative_intensity": null, "raman_active": true, "kinetic_energy": "Rb 93%"}, {"frequency_cm-1": 41, "symmetry": "Ag", "relative_intensity": null, "raman_active": true, "kinetic_energy": "Rb 88%"}, {"frequency_cm-1": 41, "symmetry": "Bu (⊥ b)", "relative_intensity": 0, "raman_active": false, "kinetic_energy": "Rb 87%"}, {"frequency_cm-1": 45, "symmetry": "Bg", "relative_intensity": null, "raman_active": true, "kinetic_energy": "Rb 97%"}, {"frequency_cm-1": 47, "symmetry": "Bu (⊥ b)", "relative_intensity": 0, "raman_active": false, "kinetic_energy": "Rb 97%"}, {"frequency_cm-1": 48, "symmetry": "Au (∥ b)", "relative_intensity": 0, "raman_active": false, "kinetic_energy": "Rb 99%"}, {"frequency_cm-1": 54, "symmetry": "Bg", "relative_intensity": null, "raman_active": true, "kinetic_energy": "Rb 96%"}, {"frequency_cm-1": 56, "symmetry": "Ag", "relative_intensity": null, "raman_active": true, "kinetic_energy": "Rb 95%"}, {"frequency_cm-1": 59, "symmetry": "Bu (⊥ b)", "relative_intensity": 0, "raman_active": false, "kinetic_energy": "Rb 89%"}, {"frequency_cm-1": 61, "symmetry": "Ag", "relative_intensity": null, "raman_active": true, "kinetic_energy": "Rb 92%"}, {"frequency_cm-1": 62, "symmetry": "Bu (⊥ b)", "relative_intensity": 0, "raman_active": false, "kinetic_energy": "Rb 95%"}, {"frequency_cm-1": 62, "symmetry": "Au (∥ b)", "relative_intensity": 1, "raman_active": false, "kinetic_energy": "Rb 81%"}, {"frequency_cm-1": 68, "symmetry": "Bg", "relative_intensity": null, "raman_active": true, "kinetic_energy": "Rb 82%"}, {"frequency_cm-1": 70, "symmetry": "Au (∥ b)", "relative_intensity": 0, "raman_active": false, "kinetic_energy": "Rb 87%"}, {"frequency_cm-1": 72, "symmetry": "Bu (⊥ b)", "relative_intensity": 1, "raman_active": false, "kinetic_energy": "Rb 91%"}, {"frequency_cm-1": 73, "symmetry": "Ag", "relative_intensity": null, "raman_active": true, "kinetic_energy": "Rb 99%"}, {"frequency_cm-1": 73, "symmetry": "Bg", "relative_intensity": null, "raman_active": true, "kinetic_energy": "Rb 93%"}, {"frequency_cm-1": 77, "symmetry": "Au (∥ b)", "relative_intensity": 1, "raman_active": false, "kinetic_energy": "Rb 88%"}, {"frequency_cm-1": 78, "symmetry": "Bu (⊥ b)", "relative_intensity": 2, "raman_active": false, "kinetic_energy": "Rb 92%"}, {"frequency_cm-1": 80, "symmetry": "Bg", "relative_intensity": null, "raman_active": true, "kinetic_energy": "Rb 89%"}, {"frequency_cm-1": 81, "symmetry": "Ag", "relative_intensity": null, "raman_active": true, "kinetic_energy": "Rb 98%"}, {"frequency_cm-1": 84, "symmetry": "Bg", "relative_intensity": null, "raman_active": true, "kinetic_energy": "Rb 88%"}, {"frequency_cm-1": 85, "symmetry": "Au (∥ b)", "relative_intensity": 0, "raman_active": false, "kinetic_energy": "Rb 89%"}, {"frequency_cm-1": 85, "symmetry": "Bu (⊥ b)", "relative_intensity": 1, "raman_active": false, "kinetic_energy": "Rb 92%"}, {"frequency_cm-1": 87, "symmetry": "Au (∥ b)", "relative_intensity": 2, "raman_active": false, "kinetic_energy": "Rb 90%"}, {"frequency_cm-1": 88, "symmetry": "Ag", "relative_intensity": null, "raman_active": true, "kinetic_energy": "Rb 94%"}, {"frequency_cm-1": 90, "symmetry": "Bg", "relative_intensity": null, "raman_active": true, "kinetic_energy": "Rb 96%"}, {"frequency_cm-1": 91, "symmetry": "Bu (⊥ b)", "relative_intensity": 1, "raman_active": false, "kinetic_energy": "Rb 89%"}, {"frequency_cm-1": 96, "symmetry": "Ag", "relative_intensity": null, "raman_active": true, "kinetic_energy": "Rb 86%"}, {"frequency_cm-1": 97, "symmetry": "Bg", "relative_intensity": null, "raman_active": true, "kinetic_energy": "Rb 92%"}, {"frequency_cm-1": 98, "symmetry": "Ag", "relative_intensity": null, "raman_active": true, "kinetic_energy": "Rb 92%"}, {"frequency_cm-1": 99, "symmetry": "Au (∥ b)", "relative_intensity": 0, "raman_active": false, "kinetic_energy": "Rb 96%"}, {"frequency_cm-1": 104, "symmetry": "Bg", "relative_intensity": null, "raman_active": true, "kinetic_energy": "Rb 91%"}, {"frequency_cm-1": 105, "symmetry": "Bg", "relative_intensity": null, "raman_active": true, "kinetic_energy": "Rb 87%"}, {"frequency_cm-1": 107, "symmetry": "Ag", "relative_intensity": null, "raman_active": true, "kinetic_energy": "Rb 92%"}, {"frequency_cm-1": 108, "symmetry": "Au (∥ b)", "relative_intensity": 2, "raman_active": false, "kinetic_energy": "Rb 92%"}, {"frequency_cm-1": 110, "symmetry": "Ag", "relative_intensity": null, "raman_active": true, "kinetic_energy": "Rb 94%"}, {"frequency_cm-1": 110, "symmetry": "Bg", "relative_intensity": null, "raman_active": true, "kinetic_energy": "Rb 96%"}, {"frequency_cm-1": 112, "symmetry": "Bu (⊥ b)", "relative_intensity": 0, "raman_active": false, "kinetic_energy": "Rb 97%"}, {"frequency_cm-1": 114, "symmetry": "Bg", "relative_intensity": null, "raman_active": true, "kinetic_energy": "Rb 97%"}, {"frequency_cm-1": 121, "symmetry": "Ag", "relative_intensity": null, "raman_active": true, "kinetic_energy": "Rb 93%"}, {"frequency_cm-1": 121, "symmetry": "Au (∥ b)", "relative_intensity": 1, "raman_active": false, "kinetic_energy": "Rb 92%"}, {"frequency_cm-1": 124, "symmetry": "Bu (⊥ b)", "relative_intensity": 0, "raman_active": false, "kinetic_energy": "Rb 92%"}, {"frequency_cm-1": 130, "symmetry": "Au (∥ b)", "relative_intensity": 14, "raman_active": false, "kinetic_energy": "Rb 50%, O 31%, Fe 20%"}, {"frequency_cm-1": 141, "symmetry": "Bu (⊥ b)", "relative_intensity": 12, "raman_active": false, "kinetic_energy": "O 43%, Rb 30%, Fe 27%"}, {"frequency_cm-1": 150, "symmetry": "Au (∥ b)", "relative_intensity": 7, "raman_active": false, "kinetic_energy": "O 57%, Rb 30%"}, {"frequency_cm-1": 154, "symmetry": "Ag", "relative_intensity": null, "raman_active": true, "kinetic_energy": "O 48%, Rb 30%, Fe 21%", "motion": "turns Fe₂O₇ groups"}, {"frequency_cm-1": 156, "symmetry": "Bg", "relative_intensity": null, "raman_active": true, "kinetic_energy": "O 48%, Rb 36%, Fe 16%", "motion": "turns Fe₂O₇ groups"}, {"frequency_cm-1": 157, "symmetry": "Ag", "relative_intensity": null, "raman_active": true, "kinetic_energy": "O 60%, Rb 22%, Fe 18%", "motion": "turns Fe₂O₇ groups"}, {"frequency_cm-1": 160, "symmetry": "Bu (⊥ b)", "relative_intensity": 8, "raman_active": false, "kinetic_energy": "O 70%, Fe 17%", "motion": "bends Fe₂O₇ groups"}, {"frequency_cm-1": 162, "symmetry": "Bu (⊥ b)", "relative_intensity": 23, "raman_active": false, "kinetic_energy": "O 40%, Rb 31%, Fe 29%"}, {"frequency_cm-1": 163, "symmetry": "Bg", "relative_intensity": null, "raman_active": true, "kinetic_energy": "O 58%, Rb 25%, Fe 17%", "motion": "turns Fe₂O₇ groups"}, {"frequency_cm-1": 165, "symmetry": "Au (∥ b)", "relative_intensity": 1, "raman_active": false, "kinetic_energy": "O 48%, Rb 31%, Fe 22%"}, {"frequency_cm-1": 171, "symmetry": "Au (∥ b)", "relative_intensity": 0, "raman_active": false, "kinetic_energy": "O 49%, Rb 28%, Fe 23%"}, {"frequency_cm-1": 173, "symmetry": "Bu (⊥ b)", "relative_intensity": 19, "raman_active": false, "kinetic_energy": "O 42%, Rb 31%, Fe 27%"}, {"frequency_cm-1": 180, "symmetry": "Bu (⊥ b)", "relative_intensity": 0, "raman_active": false, "kinetic_energy": "O 73%", "motion": "bends Fe₂O₇ groups"}, {"frequency_cm-1": 184, "symmetry": "Ag", "relative_intensity": null, "raman_active": true, "kinetic_energy": "O 75%", "motion": "turns Fe₂O₇ groups"}, {"frequency_cm-1": 186, "symmetry": "Bg", "relative_intensity": null, "raman_active": true, "kinetic_energy": "O 70%, Fe 18%", "motion": "turns Fe₂O₇ groups"}, {"frequency_cm-1": 188, "symmetry": "Au (∥ b)", "relative_intensity": 2, "raman_active": false, "kinetic_energy": "O 84%", "motion": "bends Fe₂O₇ groups"}, {"frequency_cm-1": 192, "symmetry": "Ag", "relative_intensity": null, "raman_active": true, "kinetic_energy": "O 72%, Fe 21%", "motion": "bends Fe₂O₇ groups"}, {"frequency_cm-1": 193, "symmetry": "Bg", "relative_intensity": null, "raman_active": true, "kinetic_energy": "O 73%, Fe 19%", "motion": "bends Fe₂O₇ groups"}, {"frequency_cm-1": 193, "symmetry": "Bu (⊥ b)", "relative_intensity": 4, "raman_active": false, "kinetic_energy": "O 88%", "motion": "bends Fe₂O₇ groups"}, {"frequency_cm-1": 196, "symmetry": "Au (∥ b)", "relative_intensity": 0, "raman_active": false, "kinetic_energy": "O 89%", "motion": "bends Fe₂O₇ groups"}, {"frequency_cm-1": 217, "symmetry": "Ag", "relative_intensity": null, "raman_active": true, "kinetic_energy": "O 62%, Fe 32%"}, {"frequency_cm-1": 218, "symmetry": "Bg", "relative_intensity": null, "raman_active": true, "kinetic_energy": "O 68%, Fe 26%", "motion": "bends Fe₂O₇ groups"}, {"frequency_cm-1": 241, "symmetry": "Ag", "relative_intensity": null, "raman_active": true, "kinetic_energy": "O 69%, Fe 29%", "motion": "bends Fe₂O₇ groups"}, {"frequency_cm-1": 256, "symmetry": "Bg", "relative_intensity": null, "raman_active": true, "kinetic_energy": "O 61%, Fe 34%", "motion": "bends Fe₂O₇ groups"}, {"frequency_cm-1": 264, "symmetry": "Au (∥ b)", "relative_intensity": 6, "raman_active": false, "kinetic_energy": "O 92%", "motion": "bends Fe₂O₇ groups"}, {"frequency_cm-1": 265, "symmetry": "Bu (⊥ b)", "relative_intensity": 7, "raman_active": false, "kinetic_energy": "O 90%", "motion": "bends Fe₂O₇ groups"}, {"frequency_cm-1": 274, "symmetry": "Bu (⊥ b)", "relative_intensity": 13, "raman_active": false, "kinetic_energy": "O 90%", "motion": "bends Fe₂O₇ groups"}, {"frequency_cm-1": 275, "symmetry": "Au (∥ b)", "relative_intensity": 6, "raman_active": false, "kinetic_energy": "O 81%, Fe 18%", "motion": "bends Fe₂O₇ groups"}, {"frequency_cm-1": 283, "symmetry": "Au (∥ b)", "relative_intensity": 24, "raman_active": false, "kinetic_energy": "O 83%, Fe 16%", "motion": "bends Fe₂O₇ groups"}, {"frequency_cm-1": 287, "symmetry": "Bg", "relative_intensity": null, "raman_active": true, "kinetic_energy": "O 85%", "motion": "bends Fe₂O₇ groups"}, {"frequency_cm-1": 288, "symmetry": "Ag", "relative_intensity": null, "raman_active": true, "kinetic_energy": "O 79%, Fe 20%", "motion": "bends Fe₂O₇ groups"}, {"frequency_cm-1": 291, "symmetry": "Ag", "relative_intensity": null, "raman_active": true, "kinetic_energy": "O 80%, Fe 19%", "motion": "bends Fe₂O₇ groups"}, {"frequency_cm-1": 296, "symmetry": "Bg", "relative_intensity": null, "raman_active": true, "kinetic_energy": "O 73%, Fe 26%", "motion": "bends Fe₂O₇ groups"}, {"frequency_cm-1": 312, "symmetry": "Bu (⊥ b)", "relative_intensity": 9, "raman_active": false, "kinetic_energy": "O 89%", "motion": "bends Fe₂O₇ groups"}, {"frequency_cm-1": 317, "symmetry": "Au (∥ b)", "relative_intensity": 0, "raman_active": false, "kinetic_energy": "O 86%", "motion": "bends Fe₂O₇ groups"}, {"frequency_cm-1": 320, "symmetry": "Bu (⊥ b)", "relative_intensity": 2, "raman_active": false, "kinetic_energy": "O 89%", "motion": "bends Fe₂O₇ groups"}, {"frequency_cm-1": 328, "symmetry": "Bu (⊥ b)", "relative_intensity": 20, "raman_active": false, "kinetic_energy": "O 83%, Fe 17%", "motion": "bends Fe₂O₇ groups"}, {"frequency_cm-1": 330, "symmetry": "Au (∥ b)", "relative_intensity": 2, "raman_active": false, "kinetic_energy": "O 80%, Fe 20%", "motion": "bends Fe₂O₇ groups"}, {"frequency_cm-1": 342, "symmetry": "Bg", "relative_intensity": null, "raman_active": true, "kinetic_energy": "O 64%, Fe 34%", "motion": "bends Fe₂O₇ groups"}, {"frequency_cm-1": 343, "symmetry": "Ag", "relative_intensity": null, "raman_active": true, "kinetic_energy": "O 64%, Fe 35%", "motion": "bends Fe₂O₇ groups"}, {"frequency_cm-1": 512, "symmetry": "Au (∥ b)", "relative_intensity": 75, "raman_active": false, "kinetic_energy": "O 82%, Fe 17%", "motion": "stretches Fe–O"}, {"frequency_cm-1": 515, "symmetry": "Bu (⊥ b)", "relative_intensity": 95, "raman_active": false, "kinetic_energy": "O 76%, Fe 24%", "motion": "stretches Fe–O antisymmetrically"}, {"frequency_cm-1": 519, "symmetry": "Bg", "relative_intensity": null, "raman_active": true, "kinetic_energy": "O 72%, Fe 28%", "motion": "stretches Fe–O antisymmetrically"}, {"frequency_cm-1": 520, "symmetry": "Au (∥ b)", "relative_intensity": 1, "raman_active": false, "kinetic_energy": "O 78%, Fe 22%", "motion": "stretches Fe–O antisymmetrically"}, {"frequency_cm-1": 521, "symmetry": "Ag", "relative_intensity": null, "raman_active": true, "kinetic_energy": "O 73%, Fe 27%", "motion": "stretches Fe–O antisymmetrically"}, {"frequency_cm-1": 525, "symmetry": "Ag", "relative_intensity": null, "raman_active": true, "kinetic_energy": "O 73%, Fe 26%", "motion": "stretches Fe–O antisymmetrically"}, {"frequency_cm-1": 526, "symmetry": "Bu (⊥ b)", "relative_intensity": 100, "raman_active": false, "kinetic_energy": "O 74%, Fe 26%", "motion": "stretches Fe–O antisymmetrically"}, {"frequency_cm-1": 531, "symmetry": "Au (∥ b)", "relative_intensity": 4, "raman_active": false, "kinetic_energy": "O 76%, Fe 24%", "motion": "stretches Fe–O antisymmetrically"}, {"frequency_cm-1": 544, "symmetry": "Bg", "relative_intensity": null, "raman_active": true, "kinetic_energy": "O 77%, Fe 23%", "motion": "stretches Fe–O antisymmetrically"}, {"frequency_cm-1": 559, "symmetry": "Bu (⊥ b)", "relative_intensity": 0, "raman_active": false, "kinetic_energy": "O 85%, Fe 15%", "motion": "stretches Fe–O"}, {"frequency_cm-1": 594, "symmetry": "Ag", "relative_intensity": null, "raman_active": true, "kinetic_energy": "O 95%", "motion": "stretches Fe–O symmetrically"}, {"frequency_cm-1": 595, "symmetry": "Bg", "relative_intensity": null, "raman_active": true, "kinetic_energy": "O 94%", "motion": "stretches Fe–O symmetrically"}, {"frequency_cm-1": 638, "symmetry": "Au (∥ b)", "relative_intensity": 4, "raman_active": false, "kinetic_energy": "O 98%", "motion": "stretches Fe–O antisymmetrically"}, {"frequency_cm-1": 641, "symmetry": "Bu (⊥ b)", "relative_intensity": 2, "raman_active": false, "kinetic_energy": "O 97%", "motion": "stretches Fe–O antisymmetrically"}]}, "structure": {"cell": {"a": 6.975, "b": 17.394, "c": 6.916, "beta": 118.98}, "sites": [["Rb", "4e", 0.2188, 0.1904, 0.4533], ["Rb", "4e", 0.2293, 0.5046, 0.9601], ["Rb", "4e", 0.235, 0.7109, 0.9507], ["Rb", "4e", 0.3623, 0.0806, 0.0051], ["Fe", "4e", 0.142, 0.5965, 0.5012], ["O", "2a", 0, 0, 0], ["O", "4e", 0.0425, 0.1763, 0.9956], ["O", "4e", 0.1651, 0.6042, 0.2398], ["O", "4e", 0.4197, 0.5997, 0.7586]], "relaxed_in": "r²SCAN+U (U = 2.5 eV on Fe)", "starting_structure": "a calculated one from the Materials Project"}, "ground_state": {"method": "r²SCAN+U", "program": "dft", "energy_above_hull_meV_per_atom": 0, "magnetic_order": "antiferromagnetic"}, "notes_on_the_results": {"notes": ["The second strongest line, at 515 cm⁻¹, is 95% as strong as the strongest, so a small error could make them change places.", "The Born charges, as means over directions and each element's atoms, are 1.19 for Rb, 2.33 for Fe and −2.02 for O. A line's dipole needn't follow from the mean Born charges, since their principal values run from 0.89 to 1.66 for Rb and from −3.27 to −1.23 for O."]}, "run_times": {"this_property": ["r²SCAN+U finite-difference Γ-point phonons with their ground state (68 atoms, 12 k-points, spin-polarised): 2.8 h on 16 vCPUs (Intel Xeon).", "r²SCAN+U single point with Berry-phase polarisation, 103 runs (68 atoms, 30 k-points, spin-polarised): 99 s to 9.0 min each on 16 vCPUs, summing to 7.9 h.", "HSE06 single point (68 atoms, 4 k-points, spin-polarised): 3.8 min on 16 vCPUs (Intel Xeon).", "HSE06 DFPT permittivity and Born charges with their ground state (68 atoms, 4 k-points, further k-points of its own for the field's response, spin-polarised): 91 min on 32 vCPUs (Intel Xeon).", "Together these used 220 vCPU-hours."]}}